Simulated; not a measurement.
{"formula": "Sr2MgReO6", "space_group": "I4/m", "property": "relaxed structure and formation energy", "method": {"name": "r²SCAN", "program": "dft", "known_error": "On oxides and halides in our tests, it missed measured formation enthalpies by 0.07 eV per atom and volumes by 1% on average. Its competing phases and elements may have used any of our builds. Put on one zero, their energies agreed within 0.13 meV per atom in nine of ten, but about one magnetic run in fifty ended in another state."}, "notes": ["A learned potential took the relaxation's first steps, and DFT finished it. No distortion of lower symmetry was looked for, except any that an order of spins or orbitals brings, so the crystal may be unstable against one.", "The values with spin–orbit coupling rest on a further run, with no atom moved and the spins started along c. All the others leave it out.", "The hull is built from a list of measured and predicted phases of these elements, in the same method. Most of those were relaxed by a learned potential and then loosely by DFT, which in a few left the potential's cell as it was.", "In our tests the cohesive energies of 22 transition metals missed by 0.4 eV per atom on average, and a compound carries its elements' errors in proportion.", "The states at the Fermi level are averaged over about 0.1 eV.", "A label such as O1 counts that element's sites, in the structure's order.", "The formation energy is relative to fcc Sr (ferromagnetic in r²SCAN, unlike the real metal; the moments lower that metal by about 8 meV per Sr atom), hcp Mg, hcp Re and O₂ molecules.", "Without a U, r²SCAN can turn an insulating oxide or halide with moments into a metal.", "The magnetic orders were compared without spin–orbit coupling, which is strong on Re, and can change which is lowest.", "r²SCAN can give a metal moments that are too large, or that the real one lacks, and can choose the wrong order."], "caution": "Some of these results are doubtful; see the notes after them.", "values": {"formation_energy_eV_per_atom": -2.72, "energy_above_hull_meV_per_atom": 0, "cohesive_energy_eV_per_atom": 5.71, "band_gap_eV": 0.0, "states_at_fermi_level_per_eV_per_atom": 0.36, "unenhanced_sommerfeld_coefficient_mJ_per_K2_per_mol_of_atoms": 0.85, "density_g_per_cm3": 6.54, "volume_Å3_per_atom": 12.24, "magnetic_order": "ferromagnetic", "kind_of_order_is_decided_in_this_method": true, "net_moment_μB_per_formula_unit": 1.0, "formation_energy_with_spin_orbit_eV_per_atom": -2.717, "band_gap_with_spin_orbit_eV": 0.0, "states_at_fermi_level_with_spin_orbit_per_eV_per_atom": 0.3, "dimensions_of_bonding": 3, "is_polar": false, "nearest_neighbours_Å": {"Re–O": 1.91, "Mg–O": 2.04, "Sr–O": 2.64}, "neighbours": {"Sr": "12 O (4 at 2.64, 4 at 2.78 and 4 at 2.96 Å) [SrO₁₂ cuboctahedron]", "Mg": "6 O (4 at 2.04 and 2 at 2.05 Å) [MgO₆ octahedron]", "Re": "6 O (4 at 1.91 and 2 at 1.92 Å) [ReO₆ octahedron]", "O1": "1 Re at 1.92 Å, 1 Mg at 2.05 Å and 4 Sr at 2.78 Å", "O2": "1 Re at 1.91 Å, 1 Mg at 2.04 Å and 4 Sr (2 at 2.64 and 2 at 2.96 Å)"}, "shortest_distances_of_other_pairs_Å": {"Sr–Mg": 3.41, "Sr–Re": 3.41, "Sr–Sr": 3.93, "Mg–Re": 3.93}, "lowest_mixture_of_other_formulas": [{"formula": "Sr5Re2O12", "space_group": "R-3c", "share_of_atoms": 0.633, "formation_energy_eV_per_atom": -2.682, "structure_is_from": "the Materials Project"}, {"formula": "MgO", "space_group": "Fm-3m", "share_of_atoms": 0.2, "formation_energy_eV_per_atom": -2.973, "structure_is_from": "the Materials Project"}, {"formula": "SrReO3", "space_group": "C2/m", "share_of_atoms": 0.167, "formation_energy_eV_per_atom": -2.375, "structure_is_by_analogy": true}], "energy_above_that_mixture_meV_per_atom": -31}, "measured": ["Measured at an unlisted temperature, in space group I4/mmm: a = 5.571 Å and c = 7.924 Å (Bramnik et al., Solid State Sciences 5, 235, 2003; COD 1532707). The relaxed volume is 0.5% smaller. The relaxed crystal is less symmetric than the measured one: its cell's shape differs by strains of up to 0.3%, and its atoms are displaced by up to 0.23 Å.", "The measured magnetic order is antiferromagnetic, layered, with k = (0, 0, 1), at about 6 K, by resonant x-ray diffraction, on a single crystal (Gao et al., arXiv:2006.08865, 2020).", "The measured Néel temperature is about 55 K, by magnetic susceptibility, on a polycrystal (Gao et al., arXiv:2006.08865, 2020).", "The measured direction of the moments is in the basal plane, at about 6 K, by resonant x-ray diffraction, on a single crystal (Gao et al., arXiv:2006.08865, 2020).", "A real order can be non-collinear, or repeat over a longer distance than any of the few arrangements that are calculated.", "Measured on Sr2MgReO6 (I4/mmm): volume 12.30 Å³/atom (diffraction)."], "structure": {"cell": {"a": 5.555, "c": 7.934}, "sites": [["Sr", "4d", 0, 0.5, 0.25], ["Mg", "2a", 0, 0, 0], ["Re", "2b", 0, 0, 0.5], ["O", "4e", 0, 0, 0.2583], ["O", "8h", 0.2299, 0.2874, 0]], "relaxed_in": "r²SCAN", "before_relaxation": {"source": "a calculated one from the Materials Project", "space_group": "I4/m", "cell": {"a": 5.621, "c": 8.036}, "sites": [["Sr", "4d", 0, 0.5, 0.25], ["Mg", "2a", 0, 0, 0], ["Re", "2b", 0, 0, 0.5], ["O", "4e", 0, 0, 0.2576], ["O", "8h", 0.2262, 0.291, 0]]}}, "notes_on_the_results": {"notes": ["Through its 12 O, Sr shares faces with 6 Sr, 4 Mg and 4 Re, and corners with 12 Sr. Through its 6 O, Mg shares faces with 8 Sr, and corners with 6 Re. Through its 6 O, Re shares faces with 8 Sr, and corners with 6 Mg.", "Another structure of this formula, one from the Materials Project in space group Fm-3m, lies 2 meV per atom above the crystal, which counts as a tie, and has nearly the same volume.", "The relaxed crystal is itself among the listed phases, one from the Materials Project, and the Materials Project or the COD lists a sample in its space group.", "The Re ions lie on a symmetry axis and, by a rough count from the net moment, may have their d level partly filled. Uniform strains that split it led to no clearly lower state, but no run started from a Jahn–Teller distortion that alternates from ion to ion. So r²SCAN could have missed a gap that needs such a distortion, or an order of the orbitals or charges."]}, "run_times": {"relaxation_and_ground_state": ["The learned potential PET-MAD, first guess at the structure, which DFT may not use (10 atoms): 13 s on 4 vCPUs (Intel Xeon).", "r²SCAN single point, 6 runs (10 atoms): from 7 s (4×4×4 k-mesh, spin-polarised) to 16 s (144 k-points, spin-polarised, light settings) on 4 vCPUs, summing to 73 s.", "r²SCAN single point, 7 runs (spin-polarised): from 6 s (20 atoms, 108 k-points, light settings) to 55 s (40 atoms, 128 k-points, light settings) on 16 vCPUs (AMD EPYC), summing to 1.9 min.", "r²SCAN relaxation, 9 runs (spin-polarised): from 12 s (10 atoms, 300 k-points, 6 steps) to 1.7 min (40 atoms, 256 k-points, 2 steps) on 16 vCPUs (AMD EPYC), summing to 8.1 min.", "r²SCAN single point, 2 runs (20 atoms, spin-polarised): 8 s (32 k-points) and 57 s (405 k-points) on 16 vCPUs (AMD EPYC).", "r²SCAN relaxation (20 atoms, 168 k-points, spin-polarised, 7 steps): 98 s on 16 vCPUs (AMD EPYC).", "r²SCAN single point with band energies, 2 runs (10 atoms, 1,024 k-points, spin-polarised): 10 s (bands at 18 k-points) and 14 s (bands at 242 k-points) on 16 vCPUs (AMD EPYC).", "r²SCAN single point with density of states (10 atoms, 6×6×6 k-mesh, 12×12×12 k-mesh for the density of states, spin-polarised): 13 s on 16 vCPUs (AMD EPYC).", "r²SCAN+SOC single point with density of states (10 atoms, 6×6×6 k-mesh, 12×12×12 k-mesh for the density of states): 62 s on 16 vCPUs (AMD EPYC).", "Together these used 3.9 vCPU-hours."]}}